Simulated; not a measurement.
{"material": "amorphous SiO₂/largely crystalline HfO₂ with an oxide layer of 75% Nb and 25% Sr", "family": "dipole layers between amorphous silica and largely crystalline hafnia", "design": {"dopant": "Sr", "codopant": "Nb", "share": 75}, "added_cations_1e14_per_cm2": {"Nb": 5.44, "Sr": 1.81}, "method": "Learned potentials made this structure. NEP89 quenched the two films, and PET-MAD relaxed them, and then, with every mass set to 25 u, melted the middle of the stack at 5000 K, held it at 3200 K for 4.5 ps, cooled it to 1400 K in 9 ps and then to 100 K, and relaxed it. r²SCAN at 500 eV (PAW, Γ point, dipole correction) then relaxed it for up to 12 steps, towards 0.12 eV/Å. Atoms tagged 0 stayed where the potentials put them, and those tagged 2 moved as one body. The undoped stacks' and crystalline oxides' values were calculated beforehand in the DFT code, with the same PAW files. A threshold shift is the vacuum step of a blank, which is the same stack with a layer of HfO₂, less this stack's.", "check_against_measurements": "This method missed its check: for six elements, differences between mean shifts were 0.32 V off, where 0.25 was allowed and predicting no change gives 0.44. That supports a large change's direction, and not its size. The other quantities are unchecked. No measured shift was compared for Nb. Measured with Sr alone, in other stacks: the most negative of five caps of unknown dose (Kirsch et al., Applied Physics Letters, 2008), whose shifts were 0.25 to 0.6 V in size (Sivasubramani et al., VLSI Symposium 2007).", "limits": "There is no silicon channel, gate metal or fixed charge, and the layer was put at the interface by hand. The potentials have no explicit long-range electrostatics. PET-MAD's energies favour large dipoles more than r²SCAN's do, so it probably exaggerates differences between layers. The slab's free faces can set its gap. The melt's height is fixed by an assumed volume for each oxide, which the added thickness mostly repeats.", "note": "This is one small glass. Its step scatters from glass to glass by 0.6 to 1.2 V, depending on the layer, so only the mean of many is a prediction. A state's shares are as the DFT code divides it among the atoms, and another division would give other shares.", "zero_of_the_shifts": "The blank only adds HfO₂ to HfO₂, which should shift nothing, yet its vacuum step lies 0.26 ± 0.05 V from that of the stack with no layer, for an unknown cause. So the zero of these shifts is unsure by about that much, and those from the blank were mostly more negative than the measured ones.", "threshold_shift_of_all_cells_V": {"mean": -0.516, "standard_error": 0.071, "cells": 128, "mean_from_the_stack_with_no_layer": -0.252}, "r2SCAN": {"vacuum_step_hafnia_less_silica_eV": -0.265, "slab_gap_eV": 3.468, "highest_filled_state_shares": {"Si": 0.04, "O": 0.94, "Hf": 0.0, "Nb": 0.0, "Sr": 0.02}, "lowest_empty_state_shares": {"Si": 0.0, "O": 0.31, "Hf": 0.04, "Nb": 0.64, "Sr": 0.0}, "threshold_shift_V": -1.568, "largest_force_left_eV_per_angstrom": 0.108, "dopants": {"Nb": {"effective_coordination_number": 4.32, "oxygen_bond_angstrom": 1.898, "share_of_its_oxygens_on_Si": 0.18, "share_of_its_oxygens_on_Hf": 0.41}, "Sr": {"effective_coordination_number": 4.75, "oxygen_bond_angstrom": 2.523, "share_of_its_oxygens_on_Si": 0.33, "share_of_its_oxygens_on_Hf": 0.42}}, "Si_O_Si_bridges": 45, "oxygens_on_one_Si": 6, "O_O_bonds": 0}, "structure_from_the_learned_potentials": {"cell_angstrom": [10.5, 10.5, 30.0], "elements": "Si O O O O Si O Si O O O O O O O O Si O O O O Si Si O Si Si Si Si O O O O O O O O O Si O O O Si Si O O O Si O Si Si Si Si O O Si O O O O O O O Si Si O O Si Si O Si O O Hf O O O Hf O O Hf O Hf Hf Hf O O O Hf Hf Hf O O O O O O O O O O O Hf O Hf Hf O O O Hf Hf O Hf O Hf O O O O O Hf Hf O O O O O Hf O O O O Hf Hf O Hf O O O O O O O Hf Hf O O O O Nb Nb O O O Nb O O Nb O O O O Nb Sr O Nb O O Sr O", "tags": "1111100110011010000000000111011101111111110010011001101101101011000000012121111111212112121212121221222211211111112122222122211122122111222212221111111111111111111111111", "positions_angstrom": [[0.197, 9.384, 10.752], [5.508, 3.624, 10.79], [9.776, 1.169, 14.117], [0.994, 8.055, 11.148], [4.656, 0.174, 10.67], [8.188, 0.898, 6.895], [1.486, 5.811, 5.246], [6.191, 0.465, 11.474], [7.566, 7.318, 12.608], [5.612, 6.841, 7.243], [10.018, 4.666, 8.506], [7.992, 3.293, 9.738], [1.008, 9.739, 14.21], [2.063, 1.444, 7.866], [9.239, 9.116, 10.1], [3.98, 1.221, 5.918], [5.26, 0.381, 6.488], [0.76, 6.857, 7.562], [5.217, 0.581, 8.089], [10.128, 4.132, 5.999], [8.543, 2.496, 7.222], [6.962, 6.324, 8.041], [1.515, 7.2, 6.156], [6.756, 0.891, 6.083], [4.861, 9.972, 9.197], [0.717, 6.458, 11.124], [8.764, 1.987, 10.36], [10.115, 10.203, 13.577], [9.312, 0.175, 5.921], [3.526, 4.643, 16.069], [7.56, 4.89, 11.783], [1.318, 5.785, 12.442], [3.102, 7.544, 6.369], [10.495, 10.374, 12.008], [5.71, 1.657, 12.456], [5.098, 4.102, 13.374], [6.339, 9.31, 9.726], [9.518, 2.605, 13.414], [1.451, 10.253, 10.038], [10.115, 1.485, 9.467], [6.566, 5.529, 9.387], [4.808, 3.03, 12.157], [1.259, 4.335, 5.96], [4.125, 8.691, 8.504], [1.462, 5.793, 9.858], [7.865, 5.227, 7.176], [2.407, 1.551, 6.236], [6.676, 9.751, 12.409], [8.526, 6.07, 12.276], [0.943, 5.465, 8.383], [9.067, 4.085, 7.255], [7.865, 9.142, 9.178], [9.22, 2.402, 11.844], [0.387, 9.993, 7.785], [7.421, 8.721, 13.4], [4.108, 9.34, 13.715], [1.448, 0.438, 5.54], [7.52, 0.934, 10.614], [1.17, 5.399, 15.03], [7.754, 7.709, 8.474], [9.597, 6.324, 11.064], [8.077, 10.421, 8.24], [6.902, 4.327, 10.416], [0.483, 5.103, 13.653], [0.643, 8.482, 5.603], [5.111, 9.277, 6.164], [0.287, 9.986, 6.162], [4.492, 8.036, 7.047], [2.027, 2.975, 5.502], [0.948, 0.635, 8.787], [1.867, 4.512, 7.463], [0.368, 3.493, 13.435], [8.382, 9.601, 23.215], [7.696, 2.722, 17.163], [4.501, 9.594, 24.701], [5.929, 2.536, 20.785], [9.638, 0.761, 20.634], [8.659, 4.362, 19.134], [9.123, 5.814, 16.686], [2.13, 6.088, 19.499], [0.562, 2.284, 20.4], [4.875, 7.885, 20.549], [0.547, 0.839, 24.312], [2.141, 9.473, 19.458], [7.267, 0.852, 22.932], [0.577, 9.773, 20.634], [8.932, 9.169, 13.749], [5.798, 0.847, 24.326], [1.604, 4.319, 16.665], [3.139, 6.085, 23.221], [3.396, 2.636, 21.075], [1.692, 9.587, 24.74], [8.834, 7.534, 18.8], [4.501, 6.088, 24.703], [5.948, 6.106, 20.985], [1.693, 6.084, 24.74], [8.421, 0.937, 19.095], [6.946, 6.1, 24.754], [1.696, 2.586, 24.739], [5.062, 2.509, 15.823], [4.551, 4.344, 22.738], [0.549, 7.837, 24.317], [4.547, 0.842, 22.74], [0.548, 4.337, 24.316], [2.274, 2.688, 19.377], [10.377, 8.492, 16.287], [4.504, 2.596, 24.695], [8.611, 2.632, 21.073], [7.314, 2.672, 19.224], [9.883, 7.87, 20.639], [3.402, 4.441, 19.21], [4.75, 0.847, 20.573], [9.445, 5.707, 13.566], [10.044, 4.202, 20.535], [9.794, 0.851, 22.728], [3.181, 0.771, 19.194], [9.798, 7.846, 22.733], [4.551, 7.836, 22.743], [9.751, 9.6, 24.686], [5.798, 4.347, 24.328], [8.384, 6.1, 23.221], [3.419, 6.102, 21.115], [7.269, 7.848, 22.935], [6.947, 2.598, 24.748], [6.944, 9.598, 24.745], [6.088, 7.531, 18.894], [4.834, 4.373, 20.648], [5.816, 9.711, 20.358], [2.02, 0.837, 22.924], [9.752, 6.095, 24.694], [5.555, 1.462, 18.494], [8.382, 2.601, 23.217], [3.137, 9.588, 23.222], [8.628, 9.471, 21.094], [7.291, 6.058, 19.457], [8.601, 6.199, 21.066], [9.796, 4.349, 22.732], [2.025, 7.836, 22.931], [7.269, 4.354, 22.937], [2.021, 4.336, 22.926], [1.441, 6.186, 17.454], [9.755, 2.597, 24.688], [5.8, 7.844, 24.33], [3.137, 2.588, 23.218], [6.146, 4.432, 19.051], [10.298, 3.447, 16.352], [0.958, 4.252, 18.911], [1.276, 10.221, 17.763], [10.218, 7.108, 17.413], [5.047, 4.862, 15.095], [2.839, 0.609, 15.669], [3.33, 7.822, 19.198], [6.659, 8.64, 14.809], [4.301, 1.399, 16.924], [0.794, 7.825, 19.102], [2.646, 2.568, 17.377], [8.487, 3.938, 16.112], [3.392, 9.585, 21.124], [8.353, 3.276, 14.311], [0.607, 5.993, 20.808], [5.078, 10.069, 16.549], [4.733, 8.633, 15.184], [6.99, 9.664, 18.184], [6.719, 4.929, 15.896], [1.703, 9.684, 16.044], [3.296, 2.643, 12.036], [4.786, 6.722, 14.845], [2.74, 0.506, 12.558], [2.96, 8.373, 16.172]]}, "structure_after_r2SCAN": {"cell_angstrom": [10.5, 10.5, 30.0], "elements": "Si O O O O Si O Si O O O O O O O O Si O O O O Si Si O Si Si Si Si O O O O O O O O O Si O O O Si Si O O O Si O Si Si Si Si O O Si O O O O O O O Si Si O O Si Si O Si O O Hf O O O Hf O O Hf O Hf Hf Hf O O O Hf Hf Hf O O O O O O O O O O O Hf O Hf Hf O O O Hf Hf O Hf O Hf O O O O O Hf Hf O O O O O Hf O O O O Hf Hf O Hf O O O O O O O Hf Hf O O O O Nb Nb O O O Nb O O Nb O O O O Nb Sr O Nb O O Sr O", "tags": "1111100110011010000000000111011101111111110010011001101101101011000000012121111111212112121212121221222211211111112122222122211122122111222212221111111111111111111111111", "positions_angstrom": [[0.229, 9.357, 10.761], [5.54, 3.643, 10.91], [9.836, 1.127, 14.137], [1.041, 8.027, 11.138], [4.673, 0.166, 10.675], [8.188, 0.898, 6.895], [1.486, 5.811, 5.246], [6.202, 0.418, 11.487], [7.621, 7.264, 12.666], [5.612, 6.841, 7.243], [10.018, 4.666, 8.506], [7.985, 3.265, 9.766], [0.984, 9.622, 14.294], [2.063, 1.444, 7.866], [9.258, 9.106, 10.107], [3.98, 1.221, 5.918], [5.26, 0.381, 6.488], [0.76, 6.857, 7.562], [5.217, 0.581, 8.089], [10.128, 4.132, 5.999], [8.543, 2.496, 7.222], [6.962, 6.324, 8.041], [1.515, 7.2, 6.156], [6.756, 0.891, 6.083], [4.861, 9.972, 9.197], [0.768, 6.429, 11.152], [8.759, 1.963, 10.391], [10.135, 10.145, 13.615], [9.312, 0.175, 5.921], [3.61, 4.547, 16.328], [7.634, 4.863, 11.81], [1.373, 5.745, 12.467], [3.102, 7.544, 6.369], [10.544, 10.303, 12.05], [5.766, 1.6, 12.5], [5.19, 3.993, 13.544], [6.34, 9.297, 9.705], [9.533, 2.561, 13.45], [1.451, 10.241, 10.025], [10.113, 1.483, 9.475], [6.593, 5.511, 9.397], [4.872, 2.997, 12.276], [1.259, 4.335, 5.96], [4.125, 8.691, 8.504], [1.477, 5.765, 9.859], [7.865, 5.227, 7.176], [2.407, 1.551, 6.236], [6.657, 9.666, 12.391], [8.597, 6.031, 12.336], [0.943, 5.465, 8.383], [9.067, 4.085, 7.255], [7.879, 9.141, 9.186], [9.191, 2.346, 11.888], [0.387, 9.993, 7.785], [7.408, 8.678, 13.423], [4.09, 9.168, 13.791], [1.448, 0.438, 5.54], [7.531, 0.886, 10.623], [1.299, 5.196, 15.059], [7.754, 7.709, 8.474], [9.65, 6.303, 11.115], [8.077, 10.421, 8.24], [6.925, 4.324, 10.461], [0.563, 5.016, 13.679], [0.643, 8.482, 5.603], [5.111, 9.277, 6.164], [0.287, 9.986, 6.162], [4.492, 8.036, 7.047], [2.027, 2.975, 5.502], [0.948, 0.635, 8.787], [1.867, 4.512, 7.463], [0.399, 3.421, 13.404], [8.328, 9.412, 23.375], [7.753, 2.535, 17.297], [4.448, 9.405, 24.861], [5.884, 2.34, 20.927], [9.588, 0.584, 20.796], [8.632, 4.196, 19.267], [9.154, 5.647, 16.777], [2.083, 5.903, 19.658], [0.506, 2.095, 20.516], [4.812, 7.696, 20.71], [0.494, 0.65, 24.472], [2.103, 9.299, 19.598], [7.213, 0.663, 23.092], [0.524, 9.605, 20.747], [8.898, 9.179, 13.781], [5.745, 0.658, 24.485], [1.649, 4.192, 16.761], [3.086, 5.896, 23.381], [3.332, 2.447, 21.223], [1.639, 9.398, 24.899], [8.786, 7.351, 18.938], [4.448, 5.899, 24.862], [5.895, 5.917, 21.146], [1.64, 5.895, 24.899], [8.367, 0.745, 19.254], [6.893, 5.911, 24.913], [1.643, 2.396, 24.898], [5.048, 2.338, 15.93], [4.498, 4.155, 22.897], [0.496, 7.648, 24.476], [4.494, 0.653, 22.9], [0.495, 4.148, 24.475], [2.228, 2.508, 19.511], [10.378, 8.33, 16.419], [4.451, 2.407, 24.854], [8.562, 2.46, 21.216], [7.286, 2.492, 19.362], [9.823, 7.689, 20.794], [3.366, 4.254, 19.365], [4.697, 0.666, 20.744], [9.534, 5.657, 13.613], [9.999, 4.025, 20.681], [9.741, 0.662, 22.888], [3.149, 0.594, 19.334], [9.745, 7.657, 22.892], [4.498, 7.648, 22.903], [9.698, 9.412, 24.846], [5.744, 4.158, 24.487], [8.331, 5.911, 23.38], [3.367, 5.923, 21.265], [7.216, 7.66, 23.095], [6.894, 2.409, 24.907], [6.89, 9.409, 24.904], [6.032, 7.348, 19.063], [4.788, 4.178, 20.81], [5.753, 9.531, 20.515], [1.967, 0.648, 23.084], [9.699, 5.906, 24.854], [5.526, 1.298, 18.61], [8.329, 2.412, 23.376], [3.084, 9.399, 23.382], [8.582, 9.285, 21.249], [7.233, 5.875, 19.619], [8.55, 6.018, 21.217], [9.742, 4.16, 22.891], [1.971, 7.646, 23.091], [7.216, 4.165, 23.096], [1.967, 4.147, 23.086], [1.409, 6.023, 17.574], [9.701, 2.408, 24.848], [5.747, 7.655, 24.49], [3.084, 2.4, 23.377], [6.104, 4.242, 19.218], [10.346, 3.275, 16.459], [0.931, 4.091, 19.068], [1.281, 10.046, 17.88], [10.193, 6.961, 17.562], [5.099, 4.716, 15.293], [2.821, 0.465, 15.75], [3.278, 7.64, 19.345], [6.637, 8.588, 14.824], [4.283, 1.244, 17.051], [0.744, 7.637, 19.256], [2.638, 2.412, 17.499], [8.544, 3.768, 16.258], [3.33, 9.398, 21.275], [8.407, 3.225, 14.404], [0.558, 5.815, 20.963], [5.046, 9.901, 16.659], [4.728, 8.489, 15.269], [6.955, 9.473, 18.352], [6.724, 4.745, 16.145], [1.678, 9.539, 16.147], [3.357, 2.606, 12.183], [4.854, 6.578, 15.016], [2.797, 0.476, 12.788], [2.93, 8.232, 16.253]]}, "run_times": ["melt and quench of 2 cells with the learned potential PET-MAD, 64 runs (169 atoms): 2,205 to 4,944 s each on 4 vCPUs (AMD EPYC, Intel Xeon).", "r²SCAN relaxation, 128 runs (169 atoms): 111 to 1,099 s each on 16 vCPUs (AMD EPYC, Intel Xeon).", "HSE06 single point, 4 runs (169 atoms): 455 to 618 s each on 16 vCPUs (AMD EPYC)."]}